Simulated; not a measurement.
{"formula": "SrMnInCl5", "space_group": "C2/c", "property": "band gap", "method": {"name": "HSE06, without phonons or spin–orbit coupling", "program": "dft"}, "notes": ["HSE06's band edges were sought on its k-mesh, at points where the ground state's bands lie at or near their edges, and where its own levels pointed to a narrower gap. So a place that symmetry doesn't fix is usually taken from those bands, and is only rough.", "Excitations within a partly filled d shell can absorb light far below this gap.", "HSE06 with spin–orbit coupling isn't set up here for magnets.", "Spin–orbit coupling, which is left out, may change this gap.", "Coordinates of k are in the reciprocal axes of the conventional cell.", "The remaining notes are on the crystal's structure and ground state.", "r²SCAN+U+rVV10 can choose the wrong magnetic order, or give one to a crystal that really has none."], "caution": "The crystal's structure or ground state is in some doubt; see the notes after the results.", "values": {"band_gap_eV": 4.58, "gap_type": "indirect, but nearly direct", "valence_top_at": "Γ", "conduction_bottom_at": "near k = (0.33, 0.22, −0.39)", "least_direct_gap_eV": 4.61, "least_direct_gap_at": "near k = (0.29, 0, −0.34)", "band_gap_with_spin_orbit_eV": null, "sizes_of_the_largest_moments_within_atomic_spheres_μB": {"Mn": 4.36}}, "structure": {"cell": {"a": 8.913, "b": 12.286, "c": 9.784, "beta": 111.84}, "sites": [["Sr", "4a", 0, 0, 0], ["Mn", "4e", 0, 0.3208, 0.25], ["In", "4e", 0, 0.6551, 0.25], ["Cl", "4e", 0, 0.8898, 0.25], ["Cl", "8f", 0.1332, 0.2073, 0.1334], ["Cl", "8f", 0.1741, 0.4259, 0.4501]], "relaxed_in": "r²SCAN+U+rVV10 (U = 1.7 eV on Mn)", "starting_structure": "a calculated one from the Alexandria database"}, "ground_state": {"method": "r²SCAN+U+rVV10", "program": "dft", "energy_above_hull_meV_per_atom": 97, "band_gap_eV": 3.93, "magnetic_order": "antiferromagnetic", "kind_of_order_is_decided_in_this_method": false}, "notes_on_the_results": {"notes": ["The remaining notes are on the crystal's structure and ground state.", "The magnetic order is undecided, since the lowest states are too close to rank with confidence.", "The gap depends on the order: in r²SCAN+U+rVV10 and on the same k-points, another state, with a net moment of 5.0 μB per formula unit, has a gap that is 0.06 eV narrower."], "on_the_method": {"known_error": "We have no test on such salts of divalent manganese, and in our tests on ten ionic halides without moments, to which it gave 4 to 6 eV, HSE06 was 1.1 to 2.6 eV narrower than the measured band gap."}}, "run_times": {"this_property": ["HSE06 single point with band energies (16 atoms, 12 k-points, bands at 7 k-points, spin-polarised): 50 s on 16 vCPUs (AMD EPYC)."]}}